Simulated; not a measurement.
{"property": "core-level binding energies and their shifts (XPS)", "surface": "bare Al(111)", "species": "What this step leaves on the surface.", "step": "Dissociative adsorption, on bare Al(111): MoCl₅ dissociates at its bond to Cl", "equation": "MoCl₅ → MoCl₄* + Cl*", "notation": "A star marks what is bound to the surface.", "molecules": ["MoCl₅, molybdenum pentachloride"], "structure_from": "r²SCAN+rVV10 in our DFT code relaxed it, after a search with a learned potential. In that functional the step's energy is -4.26 eV, where a negative one is downhill. That doesn't show that the step occurs, and the product may have lower forms.", "series": ["Core levels after a step on several surfaces: MoCl₅ dissociates at its bond to Cl, changing the surface", "Core levels after a step on bare Al(111): MCl₅ dissociates at its bond to Cl, changing the central atom M", "Core levels after a step on bare Al(111): a precursor of Mo dissociates at its bond to Cl, changing the rest of the precursor", "Core levels after a step on bare Al(111): MoCl₅ loses one Cl after another, the first as it arrives from the gas, changing the number of ligands already lost"], "slab": "The slab was cut from the bulk crystal, with 4 atomic layers. The lowest 2 are held at the bulk's places. Here its cell has 64 Al, Mo and 5 Cl in all, on 1.10 nm², which makes 0.91 of the added species per nm².", "definition": "A binding energy is the energy that takes one electron out of that atom's core shell, with the other electrons relaxed and the nuclei held, as in the main line of an X-ray photoelectron spectrum (XPS). It counts from the Fermi level. For a shift from a gas, the clean face's work function is added. A shift is this line less the other, so that a positive one is a higher binding energy. Its initial-state part is the change in the depth of the shell's Kohn–Sham level without a hole, and its final-state part is the rest, which is negative where the hole is better screened. Satellites, multiplets and vibrations are left out.", "method": "Plane-wave PAW DFT in VASP 6.6.1, in r²SCAN, RPBE and PBEsol, all on that one structure, with a cutoff of 450 eV, real-space projectors, Gaussian smearing of 0.15 eV, a Γ-centred 3×3 mesh, and the Coulomb kernel cut off across the vacuum. The PAW files are Al_GW, Mo_sv and Cl_GW. Each energy is the difference of two self-consistent total energies, with and without the hole (ΔSCF). The hole is spherical and has no spin, and the rest of the core is frozen. The runs are spin-polarised, with a free moment. The electron goes to the Fermi level. Our own classical correction, for a charge and its mirror image with the calculated dipole, takes out the repulsion of the hole's periodic images. Charges are Bader's, from critic2, and count the hole's own. They're only a rough guide to a shift, since a hole makes its atom's basin swell, and the border between two atoms of one element moves easily. So a species' gain of Bader electrons overstates what the hole draws from the slab, most of all where its atom is bonded to the surface. A bond here is a distance within about 0.4 Å of the sum of two covalent radii.", "scale": "The calculation gives only differences, so each functional is made to match one measured line of each element, which no shift depends on: Mo 3d5/2 at 227.9 eV from the Fermi level in molybdenum (as given by the X-Ray Data Booklet); Cl 2p3/2 at 207.39 eV in HCl gas (as given by Beach, 1985); Al 2p3/2 at 72.7 eV from the Fermi level in aluminium (as given by Preobrajenski et al., 2021).", "known_errors": "Our lab check was on faces of metals, clean and with atoms or small molecules. r²SCAN missed 19 measured shifts of the substrate's own top atoms by 0.07 eV on average, or 20% of their mean size (RPBE by 0.06 eV and PBEsol by 0.06 eV), and by 0.1 at most, and had the right sign in 15 of the 15 of 0.2 eV or more. It missed 34 binding energies by 0.20 eV on average, or 0.05% (RPBE by 0.26 eV and PBEsol by 0.27 eV), and by 0.7 at most. In a change of those from one species or surface to another it missed by 0.29 eV, or 23% of the changes' mean size. That met our own marks. It had no case like this one, with such a species on this sort of substrate, so these values' errors may be larger. A transition metal's own line in a compound is less sure: r²SCAN missed 6 measured shifts of Ti, Cr, Fe and Co between gases by 0.45 eV on average, or 18% (HSE06 by 0.30 eV). The scale of Mo is set in a metallic crystal, and carries over to other materials less well. On such scales r²SCAN's binding energies of gases were off from measurements by -0.1 to +0.1 eV for Sn, -1.2 to -0.3 eV for Ti, -1.1 to -0.3 eV for Cr, +0.3 to +0.4 eV for Fe and +0.2 to +0.9 eV for Co (at most 0.3%), and no other element was tested. A distance between such a line and another element's has that error too, and shifts between like compounds should be surer. On the molecules by which we chose the PAW files, r²SCAN's shifts differed on average from those of all-electron PySCF, whose whole core relaxes, by 0.17 eV for Mo (3%; 4 molecules; 0.04 eV in the final-state part alone), 0.09 eV for Cl (3%; 7 molecules; 0.03 eV in the final-state part alone) and 0.15 eV for Al (6%; 6 molecules; 0.09 eV in the final-state part alone). In tests on Al, Cu or Ru, a line moved by 0.02 eV on average and 0.07 at most with the holes twice as far apart, at the same coverage (6 holes, in PBEsol); by 0.01 eV on average and 0.02 at most with a finer k-mesh (6 holes, in PBEsol); by 0.04 eV on average and 0.14 at most with a cutoff of 600 eV and exact projectors (6 holes, in r²SCAN). At the top of a tall species the holes' distance moved one by 0.11 eV. No thicker slab of a metal was tested. No shift of a surface species from a free molecule was checked against measurements, and such a one also has the error of the face's vacuum level. The lines are for this coverage, and include the field of the species in the other cells. In three PBEsol tests outside metals, a quarter of the coverage moved a line by 0.14 to 0.37 eV, or 14 to 27% of the species' change to the vacuum level. A line also depends on its structure: bonds 0.02 Å shorter moved one molecule's Hf 4f by 0.22 eV.", "substrate": {"about": "Its own lines are of a hole in a supercell of 64 atoms of the bulk crystal, at the slab's calculated lattice. The scales' crystals have lattices of their own, so even a pure metal's line can differ a little from the one that sets its scale.", "binding_energy_eV": {"Al 2p3/2": {"r²SCAN": 72.65, "RPBE": 72.64, "PBEsol": 72.64}}, "clean_face's_work_function_eV": {"r²SCAN": 4.07, "RPBE": 3.97, "PBEsol": 4.1}, "work_function_with_the_species_in_r²SCAN_eV": 5.06}, "lines": [{"line": "Mo 3d5/2", "atom": "Mo1", "which_is": "Mo in Cl4Mo, bonded to 4 Cl, and to 4 Al of the surface", "atoms_like_it_with_itself": 1, "bond_lengths_ang": {"Cl": [2.42, 2.43, 2.46, 2.47], "surface Al": [2.58, 2.59, 2.95, 3.01]}, "height_over_the_clean_face's_outermost_heavy_atom_ang": 2.1, "doubt": "The atom has a moment, so its measured line is split by the hole's spin, and this is only about the mean of those parts.", "binding_energy_eV": {"r²SCAN": 227.87, "RPBE": 227.78, "PBEsol": 227.73}, "shifts": [{"from": "free Mo(CO)6's Mo bonded to 6 C", "eV": {"r²SCAN": -2.91, "RPBE": -2.97, "PBEsol": -2.96}, "initial-state_part_in_r²SCAN_eV": 0.09, "final-state_part_in_r²SCAN_eV": -3.0}], "in_r²SCAN": {"bader_charge_without_and_with_the_hole_e": [0.1, -0.07], "species'_gain_of_bader_electrons_with_the_hole": 1.02, "moment_without_and_with_the_hole_muB": [1.4, 1.31], "correction_for_the_hole's_images_already_included_eV": 0.0}}, {"line": "Cl 2p3/2", "atom": "Cl2", "which_is": "Cl, bonded to Al of the surface", "atoms_like_it_with_itself": 1, "bond_lengths_ang": {"surface Al": [2.18]}, "height_over_the_clean_face's_outermost_heavy_atom_ang": 2.5, "binding_energy_eV": {"r²SCAN": 197.98, "RPBE": 198.03, "PBEsol": 198.09}, "shifts": [{"from": "free HCl's Cl bonded to H", "eV": {"r²SCAN": -5.34, "RPBE": -5.39, "PBEsol": -5.2}, "initial-state_part_in_r²SCAN_eV": -1.57, "final-state_part_in_r²SCAN_eV": -3.77}], "in_r²SCAN": {"bader_charge_without_and_with_the_hole_e": [-0.81, -0.09], "species'_gain_of_bader_electrons_with_the_hole": 0.41, "correction_for_the_hole's_images_already_included_eV": -0.02}}, {"line": "Cl 2p3/2", "atom": "Cl3", "which_is": "Cl in Cl4Mo, bonded to Mo, and to Al of the surface", "atoms_like_it_with_itself": 2, "bond_lengths_ang": {"Mo": [2.46], "surface Al": [2.31]}, "height_over_the_clean_face's_outermost_heavy_atom_ang": 2.6, "binding_energy_eV": {"r²SCAN": 198.92, "RPBE": 198.94, "PBEsol": 199.0}, "shifts": [{"from": "free HCl's Cl bonded to H", "eV": {"r²SCAN": -4.4, "RPBE": -4.48, "PBEsol": -4.29}, "initial-state_part_in_r²SCAN_eV": -0.43, "final-state_part_in_r²SCAN_eV": -3.97}], "in_r²SCAN": {"bader_charge_without_and_with_the_hole_e": [-0.74, -0.11], "species'_gain_of_bader_electrons_with_the_hole": 0.56, "correction_for_the_hole's_images_already_included_eV": -0.02}}, {"line": "Cl 2p3/2", "atom": "Cl4", "which_is": "Cl in Cl4Mo, bonded to Mo", "atoms_like_it_with_itself": 2, "bond_lengths_ang": {"Mo": [2.42]}, "height_over_the_clean_face's_outermost_heavy_atom_ang": 2.6, "binding_energy_eV": {"r²SCAN": 198.04, "RPBE": 198.11, "PBEsol": 198.19}, "shifts": [{"from": "free HCl's Cl bonded to H", "eV": {"r²SCAN": -5.28, "RPBE": -5.31, "PBEsol": -5.11}, "initial-state_part_in_r²SCAN_eV": -1.11, "final-state_part_in_r²SCAN_eV": -4.17}], "in_r²SCAN": {"bader_charge_without_and_with_the_hole_e": [-0.65, -0.05], "species'_gain_of_bader_electrons_with_the_hole": 0.62, "range_of_the_like_atoms'_initial-state_shifts_from_this_one_eV": [0.0, 0.09], "correction_for_the_hole's_images_already_included_eV": -0.02}}, {"line": "Al 2p3/2", "atom": "Al5", "which_is": "surface Al bonded to 6 Al, and to Cl and Mo of the species", "atoms_like_it_with_itself": 1, "bond_lengths_ang": {"Al": [2.82, 2.83, 2.87, 2.87, 2.88, 2.88], "species Cl": [2.31], "species Mo": [2.95]}, "height_over_the_clean_face's_outermost_heavy_atom_ang": 0.3, "binding_energy_eV": {"r²SCAN": 73.2, "RPBE": 73.19, "PBEsol": 73.18}, "shifts": [{"from": "the substrate's own line", "eV": {"r²SCAN": 0.54, "RPBE": 0.55, "PBEsol": 0.54}, "initial-state_part_in_r²SCAN_eV": 0.5, "final-state_part_in_r²SCAN_eV": 0.04}], "in_r²SCAN": {"bader_charge_without_and_with_the_hole_e": [0.79, -0.43], "correction_for_the_hole's_images_already_included_eV": 0.0}}, {"line": "Al 2p3/2", "atom": "Al6", "which_is": "surface Al bonded to 7 Al, and to Cl and Mo of the species", "atoms_like_it_with_itself": 1, "bond_lengths_ang": {"Al": "2.82 to 2.99", "species Cl": [2.31], "species Mo": [3.01]}, "height_over_the_clean_face's_outermost_heavy_atom_ang": 0.3, "binding_energy_eV": {"r²SCAN": 73.19, "RPBE": 73.2, "PBEsol": 73.19}, "shifts": [{"from": "the substrate's own line", "eV": {"r²SCAN": 0.54, "RPBE": 0.55, "PBEsol": 0.55}, "initial-state_part_in_r²SCAN_eV": 0.49, "final-state_part_in_r²SCAN_eV": 0.05}], "in_r²SCAN": {"bader_charge_without_and_with_the_hole_e": [0.75, -0.46], "correction_for_the_hole's_images_already_included_eV": 0.0}}, {"line": "Al 2p3/2", "atom": "Al7", "which_is": "surface Al bonded to 8 Al, and to Mo of the species", "atoms_like_it_with_itself": 2, "bond_lengths_ang": {"Al": "2.75 to 2.85", "species Mo": [2.58]}, "height_over_the_clean_face's_outermost_heavy_atom_ang": 0.0, "binding_energy_eV": {"r²SCAN": 72.54, "RPBE": 72.57, "PBEsol": 72.58}, "shifts": [{"from": "the substrate's own line", "eV": {"r²SCAN": -0.11, "RPBE": -0.07, "PBEsol": -0.07}, "initial-state_part_in_r²SCAN_eV": -0.17, "final-state_part_in_r²SCAN_eV": 0.06}], "in_r²SCAN": {"bader_charge_without_and_with_the_hole_e": [0.57, -1.18], "range_of_the_like_atoms'_initial-state_shifts_from_this_one_eV": [0.0, 0.07], "correction_for_the_hole's_images_already_included_eV": 0.0}}, {"line": "Al 2p3/2", "atom": "Al8", "which_is": "surface Al bonded to 6 Al, and to Cl of the species", "atoms_like_it_with_itself": 1, "bond_lengths_ang": {"Al": [2.82, 2.83, 2.85, 2.85, 2.86, 2.87], "species Cl": [2.18]}, "height_over_the_clean_face's_outermost_heavy_atom_ang": 0.3, "binding_energy_eV": {"r²SCAN": 73.0, "RPBE": 73.01, "PBEsol": 73.0}, "shifts": [{"from": "the substrate's own line", "eV": {"r²SCAN": 0.35, "RPBE": 0.37, "PBEsol": 0.36}, "initial-state_part_in_r²SCAN_eV": 0.24, "final-state_part_in_r²SCAN_eV": 0.11}], "in_r²SCAN": {"bader_charge_without_and_with_the_hole_e": [0.84, -0.42], "correction_for_the_hole's_images_already_included_eV": 0.0}}], "agreement_of_the_functionals": {"shifts_whose_sign_they_agree_on": 7, "shifts_whose_sign_they_disagree_on": 0, "other_shifts_within_0.1_eV_of_zero_in_one_or_more": 1, "their_mean_span": "0.09 eV, or 4% of the shifts' mean size"}, "clean_face's_top_atoms'_binding_energies_in_r²SCAN_eV": ["Al bonded to 9 Al, 0.0 Å deep: 72.58", "Al bonded to 12 Al, 2.3 Å deep: 72.63"], "structure": {"about": "In Å, with z along the outward normal. The atoms with lines are numbered, and the rest of the species and the slab's nearest atoms follow.", "cell_ang": [[11.281, 0.0, 0.0], [-5.641, 9.77, 0.0], [0.0, 0.0, 20.0]], "atoms": ["Mo1 0.00 0.00 0.00", "Cl2 5.00 3.63 0.39", "Cl3 -2.08 1.22 0.51", "Cl4 -1.17 -2.05 0.51", "Al5 -2.01 1.20 -1.80", "Al6 2.10 -1.17 -1.82", "Al7 -0.71 -1.29 -2.12", "Al8 5.00 3.67 -1.79", "Cl 2.10 -1.21 0.49", "Cl 1.20 2.05 0.48", "Al 0.80 1.33 -2.08", "Al -2.09 -3.66 -2.15", "Al -0.65 -2.83 -4.45", "Al -2.05 -0.37 -4.40", "Al 6.41 6.08 -2.20", "Al -3.52 -1.22 -2.19", "Al 3.61 1.24 -2.20", "Al 0.77 -0.40 -4.39", "Al 2.17 3.71 -2.17", "Al 7.83 3.65 -2.17", "Al -4.85 1.22 -2.18", "Al -0.67 3.72 -2.19", "Al 3.56 -3.63 -2.15", "Al 4.95 -1.21 -2.15", "Al -0.66 2.02 -4.39", "Al 4.99 2.08 -4.42", "Al 6.38 4.47 -4.42", "Al 7.80 6.96 -4.43", "Al 3.55 -0.41 -4.43", "Al 3.61 4.47 -4.42", "Al -3.45 2.03 -4.44"]}, "run_times": ["the ground state of a slab in VASP, in PBEsol and then RPBE and then r²SCAN (70 atoms): 1,017 s on 16 vCPUs (Intel Xeon).", "a core hole of a slab in VASP, in PBEsol and then RPBE and then r²SCAN, 8 runs (70 atoms): 1,024 to 3,173 s each on 16 vCPUs (AMD EPYC)."]}